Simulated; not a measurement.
{"formula": "CsTlRu2O8", "space_group": "C2/m", "property": "relaxed structure and formation energy", "method": {"name": "r²SCAN", "program": "our DFT code", "known_error": "On oxides and halides in our tests, it missed measured formation enthalpies by 0.07 eV per atom and volumes by 1% on average. Its competing phases and elements may have used any of our builds. Put on one zero, their energies agreed within 0.13 meV per atom in nine of ten, but about one magnetic run in fifty ended in another state."}, "notes": ["The values with spin–orbit coupling rest on a further run, with no atom moved and the spins started along c. All the others leave it out. In our tests on six compounds, our DFT code and VASP differed by 0.01 eV per atom on average in the coupling's effect on the formation energy.", "The hull is built from a list of measured and predicted phases of these elements, in the same method. Most of those were relaxed by a learned potential and then loosely by DFT, which in a few left the potential's cell as it was.", "In our tests the cohesive energies of 22 transition metals missed by 0.4 eV per atom on average, and a compound carries its elements' errors in proportion.", "Without spin–orbit coupling, which lowers free atoms of Tl, Pb, Bi and Po, the cohesive energy is too high.", "A label such as O1 counts that element's sites, in the structure's order.", "The formation energy is relative to bcc Cs, hcp Tl, hcp Ru and O₂ molecules.", "Our list of phases has no other structure of this formula, so none was compared.", "Without a U, r²SCAN can turn an insulating oxide or halide with moments into a metal.", "The magnetic orders were compared without spin–orbit coupling, which is strong on Ru, and can change which is lowest.", "r²SCAN can give a metal moments that are too large, or that the real one lacks, and can choose the wrong order."], "caution": "Some of these results are doubtful; see the notes after them.", "values": {"formation_energy_eV_per_atom": -1.026, "energy_above_hull_meV_per_atom": 69, "cohesive_energy_eV_per_atom": 4.2, "band_gap_eV": 0.0, "states_at_fermi_level_per_eV_per_atom": 0.16, "unenhanced_sommerfeld_coefficient_mJ_per_K2_per_mol_of_atoms": 0.37, "density_g_per_cm3": 4.67, "volume_Å3_per_atom": 19.78, "magnetic_order": "antiferromagnetic", "kind_of_order_is_decided_in_this_method": false, "net_moment_μB_per_formula_unit": 0.0, "formation_energy_with_spin_orbit_eV_per_atom": -1.011, "band_gap_with_spin_orbit_eV": 0.0, "states_at_fermi_level_with_spin_orbit_per_eV_per_atom": 0.15, "dimensions_of_bonding": 3, "is_polar": false, "nearest_neighbours_Å": {"Ru–O": 1.72, "Tl–O": 2.75, "Cs–O": 3.09}, "neighbours": {"Cs": "10 O (4 at 3.09, 2 at 3.11 and 4 at 3.51 Å)", "Tl": "6 O at 2.75 Å", "Ru": "4 O (1 at 1.72 and 3 at 1.73 Å) [RuO₄ tetrahedron, angles 106 to 116°]", "O1": "1 Ru at 1.73 Å and 1 Tl at 2.75 Å (Ru–O–Tl 134°)", "O2": "1 Ru at 1.72 Å and 3 Cs (1 at 3.11 and 2 at 3.51 Å)", "O3": "1 Ru at 1.73 Å, 1 Tl at 2.75 Å (Ru–O–Tl 115°) and 1 Cs at 3.09 Å"}, "shortest_distances_of_other_pairs_Å": {"Tl–Ru": 3.83}, "lowest_mixture_of_other_formulas": [{"formula": "CsRuO4", "space_group": "Pnma", "share_of_atoms": 0.5, "formation_energy_eV_per_atom": -1.235, "structure_is_by_analogy": true}, {"formula": "Tl2Ru2O7", "space_group": "Fd-3m", "share_of_atoms": 0.458, "formation_energy_eV_per_atom": -1.04, "structure_is_from": "the Materials Project"}, {"formula": "O2", "space_group": "C2/m", "share_of_atoms": 0.042, "formation_energy_eV_per_atom": -0.028, "structure_is_from": "the Materials Project"}], "energy_above_that_mixture_meV_per_atom": 69}, "structure": {"cell": {"a": 8.179, "b": 6.262, "c": 9.295, "beta": 94.15}, "sites": [["Cs", "2a", 0, 0, 0], ["Tl", "2c", 0, 0, 0.5], ["Ru", "4i", 0.4522, 0, 0.7298], ["O", "4i", 0.3326, 0, 0.569], ["O", "4i", 0.3477, 0, 0.8841], ["O", "8j", 0.0678, 0.2684, 0.7312]], "relaxed_in": "r²SCAN", "before_relaxation": {"source": "a calculated one from the Alexandria database", "space_group": "C2/m", "cell": {"a": 8.868, "b": 6.475, "c": 9.41, "beta": 94.9}, "sites": [["Cs", "2a", 0, 0, 0], ["Tl", "2c", 0, 0, 0.5], ["Ru", "4i", 0.4268, 0, 0.7317], ["O", "4i", 0.3067, 0, 0.5737], ["O", "4i", 0.3278, 0, 0.885], ["O", "8j", 0.0372, 0.2743, 0.7311]]}}, "notes_on_the_results": {"notes": ["DFT reaches this structure both by itself and after a learned potential has taken the relaxation's first steps. No distortion of lower symmetry was looked for, except any that an order of spins or orbitals brings, so the crystal may be unstable against one.", "The states at the Fermi level are averaged over about 0.1 eV. Its bands overlap so little that this average may be what gives it most of them, so they and the Sommerfeld coefficient are only rough.", "Through its 6 O, Tl shares corners with 6 Ru. Through its 4 O, Ru shares corners with 3 Tl. That count leaves out Cs.", "The magnetic order is undecided, since the lowest states are too close to rank with confidence.", "Any gap is under 0.05 eV, as the valence and conduction bands touch or nearly do. They are at most 0.01 eV apart.", "With spin–orbit coupling any gap is at most 0.02 eV."]}, "run_times": {"relaxation_and_ground_state": ["The learned potential PET-MAD, first guess at the structure, which DFT may not use (12 atoms): 16 s on 4 vCPUs (AMD EPYC).", "Our DFT code, r²SCAN single point, 3 runs (12 atoms): from 11 s (128 k-points, light settings) to 15 s (48 k-points, spin-polarised) on 4 vCPUs (Intel Xeon), summing to 39 s.", "Our DFT code, r²SCAN single point, 20 runs (spin-polarised, light settings): from 4 s (12 atoms, 108 k-points) to 28 s (24 atoms, 64 k-points) on 16 vCPUs, summing to 4.5 min.", "Our DFT code, r²SCAN relaxation, 8 runs (spin-polarised): from 6 s (12 atoms, 72 k-points, 2 steps) to 68 s (24 atoms, 72 k-points, 9 steps) on 16 vCPUs, summing to 3.9 min.", "Our DFT code, r²SCAN single point with band energies, 3 runs (24 atoms, 200 k-points, spin-polarised): from 53 s (bands at 33 k-points) to 2.3 min (bands at 161 k-points) on 16 vCPUs (Intel Xeon), summing to 4.3 min.", "Our DFT code, r²SCAN single point with density of states (24 atoms, 50 k-points, 400-point k-mesh for the density of states, spin-polarised): 2.0 min on 16 vCPUs (Intel Xeon).", "Our DFT code, r²SCAN+SOC single point with density of states (24 atoms, 50 k-points, 400-point k-mesh for the density of states): 10 min on 16 vCPUs (Intel Xeon).", "Our DFT code, r²SCAN+SOC single point with band energies (24 atoms, 50 k-points, bands at 13 k-points): 95 s on 16 vCPUs (Intel Xeon).", "Together these used 7.1 vCPU-hours."]}}